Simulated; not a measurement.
{"formula": "La3SnSi", "space_group": "Cmmm", "property": "relaxed structure and formation energy", "method": {"name": "r²SCAN", "program": "dft", "known_error": "On alloys and other crystals with few anions or none in our tests, it missed measured formation enthalpies by 0.05 eV per atom and volumes by 1.5% on average. Its competing phases and elements may have used any of our builds. Put on one zero, their energies agreed within 0.13 meV per atom in nine of ten, but about one magnetic run in fifty ended in another state."}, "notes": ["A learned potential took the relaxation's first steps, and DFT finished it. No distortion of lower symmetry was looked for, except any that an order of spins or orbitals brings, so the crystal may be unstable against one.", "The values with spin–orbit coupling rest on a further run, with no atom moved and the spins started along c. All the others leave it out.", "The hull is built from a list of measured and predicted phases of these elements, in the same method. Most of those were relaxed by a learned potential and then loosely by DFT, which in a few left the potential's cell as it was.", "The states at the Fermi level are averaged over about 0.1 eV.", "A label such as La1 counts that element's sites, in the structure's order.", "The formation energy is relative to double hcp La, grey Sn and diamond Si.", "Our list of phases has no other structure of this formula, so none was compared.", "r²SCAN puts grey tin, the reference for Sn, about 0.1 eV per atom too far below white tin, the metal (against the real difference in Mehl et al., arXiv:2010.07168). So a metal's formation energy can be about 0.1 eV too high for each Sn atom, as our fit to measured intermetallics also finds, with a wide scatter. That changes its energy above the hull only where elemental Sn is a competing phase."], "caution": "Some of these results are doubtful; see the notes after them.", "values": {"formation_energy_eV_per_atom": -0.755, "energy_above_hull_meV_per_atom": 57, "cohesive_energy_eV_per_atom": 4.7, "band_gap_eV": 0.0, "states_at_fermi_level_per_eV_per_atom": 0.69, "unenhanced_sommerfeld_coefficient_mJ_per_K2_per_mol_of_atoms": 1.63, "density_g_per_cm3": 5.99, "volume_Å3_per_atom": 31.23, "magnetic_order": "antiferromagnetic", "kind_of_order_is_decided_in_this_method": true, "net_moment_μB_per_formula_unit": 0.0, "formation_energy_with_spin_orbit_eV_per_atom": -0.758, "band_gap_with_spin_orbit_eV": 0.0, "states_at_fermi_level_with_spin_orbit_per_eV_per_atom": 0.69, "dimensions_of_bonding": 3, "is_polar": false, "nearest_neighbours_Å": {"Si–Si": 2.45, "Sn–Sn": 3.03, "La–Si": 3.23, "La–Sn": 3.23}, "neighbours": {"La1": "2 Sn at 3.23 Å, 2 Si at 3.44 Å and 8 La (4 at 3.79 and 4 at 3.86 Å)", "La2": "2 Si at 3.26 Å, 4 Sn at 3.45 Å and 4 La at 3.86 Å", "La3": "4 Si at 3.23 Å, 2 Sn at 3.45 Å and 5 La (4 at 3.79 and 1 at 3.90 Å)", "Sn": "1 Sn at 3.03 Å and 8 La (2 at 3.23 and 6 at 3.45 Å)", "Si": "1 Si at 2.45 Å and 8 La (4 at 3.23, 2 at 3.26 and 2 at 3.44 Å)"}, "lowest_mixture_of_other_formulas": [{"formula": "La5Sn2Si", "space_group": "Pnma", "share_of_atoms": 0.533, "formation_energy_eV_per_atom": -0.807, "structure_is_by_analogy": true}, {"formula": "La4Si3", "space_group": "I-43d", "share_of_atoms": 0.311, "formation_energy_eV_per_atom": -0.762, "structure_is_by_analogy": true}, {"formula": "La4Sn3", "space_group": "I-43d", "share_of_atoms": 0.156, "formation_energy_eV_per_atom": -0.931, "structure_is_by_analogy": true}], "energy_above_that_mixture_meV_per_atom": 57}, "structure": {"cell": {"a": 11.371, "b": 12.159, "c": 4.517}, "sites": [["La", "4e", 0.25, 0.25, 0], ["La", "4h", 0.1861, 0, 0.5], ["La", "4j", 0, 0.3396, 0.5], ["Sn", "4i", 0, 0.1246, 0], ["Si", "4g", 0.3923, 0, 0]], "relaxed_in": "r²SCAN", "before_relaxation": {"source": "a calculated one, made by putting other elements into a structure from the Materials Project or the Crystallography Open Database and relaxing it with the learned potential PET-OMat", "space_group": "Cmmm", "cell": {"a": 11.427, "b": 12.074, "c": 4.451}, "sites": [["La", "4e", 0.25, 0.25, 0], ["La", "4h", 0.1893, 0, 0.5], ["La", "4j", 0, 0.3398, 0.5], ["Sn", "4i", 0, 0.1238, 0], ["Si", "4g", 0.3902, 0, 0]]}}, "notes_on_the_results": {"notes": ["Only some starts reach its moments, and DFT often gives such a metal moments that the real one lacks, so this one's may not be real."]}, "run_times": {"relaxation_and_ground_state": ["The learned potential PET-MAD, first guess at the structure, which DFT may not use (10 atoms): 10 s on 4 vCPUs (Intel Xeon).", "r²SCAN single point, 3 runs (10 atoms): from 18 s (168 k-points, light settings) to 35 s (288 k-points) on 4 vCPUs (AMD EPYC), summing to 81 s.", "r²SCAN single point, 11 runs (spin-polarised): from 11 s (10 atoms, 168 k-points, light settings) to 42 s (10 atoms, 288 k-points) on 16 vCPUs (AMD EPYC), summing to 4.4 min.", "r²SCAN relaxation, 3 runs (10 atoms, 6 steps): from 16 s (128 k-points) to 1.7 min (128 k-points, spin-polarised) on 16 vCPUs (AMD EPYC), summing to 2.7 min.", "r²SCAN single point with band energies (10 atoms, 288 k-points, bands at 118 k-points, spin-polarised): 60 s on 16 vCPUs (AMD EPYC).", "r²SCAN single point with density of states (10 atoms, 64 k-points, 512-point k-mesh for the density of states, spin-polarised): 39 s on 16 vCPUs (AMD EPYC).", "r²SCAN+SOC single point with density of states (10 atoms, 64 k-points, 512-point k-mesh for the density of states): 1.9 min on 16 vCPUs (AMD EPYC).", "Together these used 2.9 vCPU-hours."]}}